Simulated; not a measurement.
{"formula": "Ti2NiOsSb2", "space_group": "I-42d", "property": "Mössbauer parameters", "of": {"nucleus": "189Os"}, "method": {"name": "r²SCAN", "program": "dft", "known_error": "These runs use's own PAW data, which differ from the ground state's."}, "notes": ["The parameters are for atoms at rest. Velocities are for the γ ray of 36.2 keV. The coupling is eQVzz, for the ground level's tabulated quadrupole moment Q of +860 mb (Stone, IAEA, INDC(NDS)-0833, 2021).", "The isomer shift is against a source of ¹⁸⁹Ir, from the density at the nucleus by a straight line that is fitted to the measured shifts of 5 sites. So few sites, none of them in an alloy, make the known error itself unsure, and three of them are complex ions, which we calculated in salts of our own choice. We haven't compared this nucleus's calculated couplings with measured ones.", "Spin–orbit coupling is left out, which can move the gradients at and beside Os and Sb. In our tests it moved some heavy elements' by next to nothing, and Bi's in Bi₂Se₃ by over half."], "caution": "The crystal's structure or ground state is in some doubt; see the notes after the results.", "structure": {"cell": {"a": 6.041, "c": 12.05}, "sites": [["Ti", "8d", 0.2536, 0.25, 0.125], ["Ni", "4a", 0, 0, 0], ["Os", "4b", 0, 0, 0.5], ["Sb", "8d", 0.7634, 0.25, 0.125]], "relaxed_in": "r²SCAN", "starting_structure": "a calculated one from the Open Quantum Materials Database"}, "values": {"sites": {"Os": {"isomer_shift_mm_per_s": -0.33, "quadrupole_coupling_mm_per_s": 1.08, "Vzz_1e21_V_per_m2": 1.52, "asymmetry": 0, "Vzz_axis": "along c"}}}, "ground_state": {"method": "r²SCAN", "program": "dft", "energy_above_hull_meV_per_atom": 0, "magnetic_order": "none"}, "notes_on_the_results": {"notes": ["By Löwdin's projections in the DFT code, Os's d orbitals hold 7.33 electrons, and dxy + dx²−y² − (dxz + dyz)/2 − dz² is +0.02, with z along the axis of Vzz. These counts move charge from anions to cations, so they compare only between sites with like neighbours, and to about 0.03 electron. A positive imbalance makes Vzz more positive, but uneven p orbitals, which aren't counted, often outweigh it.", "The remaining notes are on the crystal's structure and ground state.", "Without spin–orbit coupling, a narrow gap in r²SCAN of a compound of Sb, Te, Hg or Tl can be too wide as well as too narrow."]}, "run_times": {"this_property": ["r²SCAN single point with electric field gradients (12 atoms, 200 k-points): 54 s on 4 vCPUs (Intel Xeon).", "r²SCAN single point (12 atoms, 200 k-points): 52 s on 4 vCPUs (Intel Xeon).", "Together these used 7.1 vCPU-minutes."]}}